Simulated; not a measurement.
{"formula": "TiP2S6", "space_group": "Fdd2", "property": "surface energy and band edges", "of": {"face": "(1 1 0)", "termination": "P, with half a plane of S at 0.57 Å, 3 S at 0.82 Å and P at 1.84 Å beneath it as cut"}, "method": {"name": "r²SCAN on a slab, with HSE06 for the band edges that are marked so", "program": "dft", "known_error": "In our tests on ten faces, ionisation energies were on average 0.4 eV off in HSE06 and 0.8 in r²SCAN, and up to 1.1 and 1.7 too low (MgO), and seven faces' affinities 0.3 and 0.4 eV off on average, and up to 0.9 and 1.2; the surface energy is untested."}, "notes": ["The band edges are the crystal's own, and leave out the face's states in the gap.", "The cut isn't flat, but goes round some atoms.", "The cut breaks 1.4 P–P (2.23 Å) and 1.4 P–S (2.04 Å) bonds per nm², for the two new faces together.", "The slab is bare and stoichiometric. A learned potential (PET-OMat) chose its cut and starting positions, from which r²SCAN relaxed it, with its middle held. A reconstruction may have been missed.", "The remaining notes are on the crystal's structure and ground state.", "The gap in r²SCAN is typically 20 to 30% too narrow, by our tests."], "caution": "Some of these results are doubtful; see the notes after them.", "structure": {"cell": {"a": 7.944, "b": 11.28, "c": 21.172}, "sites": [["Ti", "8a", 0, 0, 0], ["P", "16b", 0.1086, 0.0626, 0.1634], ["S", "16b", 0.0188, 0.2292, 0.1738], ["S", "16b", 0.0308, 0.2723, 0.3293], ["S", "16b", 0.016, 0.2157, 0.9864]], "relaxed_in": "r²SCAN", "starting_structure": "a measured one from the Crystallography Open Database", "slab": {"atoms": 108, "thickness_A": 19.5, "surface_cell": {"a": 6.9, "b": 21.17, "gamma": 90.0}}}, "values": {"surface_energy_J_per_m2": 0.16, "ionisation_energy_eV": 6.3, "electron_affinity_eV": 4.66, "ionisation_energy_hse06_eV": 6.63, "electron_affinity_hse06_eV": 4.25, "gap_at_face_eV": 1.29, "empty_surface_states_below_conduction_bottom_eV": 0.35, "tensile_surface_stress_averaged_over_directions_N_per_m": 0.1, "outer_atoms_move_out_from_slab_middle_A": {"P": 0.42}}, "ground_state": {"method": "r²SCAN", "program": "dft", "energy_above_hull_meV_per_atom": 0, "magnetic_order": "none"}, "notes_on_the_results": {"notes": ["Relaxing forms new P–S bonds of 2.05 Å in place of severed ones.", "It moves S atoms by up to 1.1 Å, so the values are of a face that has rearranged, and may no longer end as it was cut.", "The remaining notes are on the crystal's structure and ground state.", "Its volume ends 9% larger and its cell's a ends 7% longer than in the measured structure from which it began, which is beyond the usual error."]}, "run_times": {"this_property": ["The learned potential PET-OMat, first guess at the structure, which DFT may not use (18 atoms): 9 s on 4 vCPUs (AMD EPYC).", "The learned potential PET-OMat, screening and relaxations of candidate slabs, 3 runs (at most 128 atoms): from 2.2 min (1 face) to 9.0 min (14 faces) on 16 vCPUs (AMD EPYC), summing to 13 min.", "r²SCAN single point, 20 runs: from 10 s (36 atoms, 16 k-points) to 4.9 min (108 atoms, 20 k-points, cell with vacuum) on 16 vCPUs, summing to 28 min.", "r²SCAN single point, 3 runs (18 atoms): from 20 s to 29 s (both of those: 24 k-points) on 4 vCPUs (Intel Xeon), summing to 75 s.", "r²SCAN relaxation in a fixed cell, 9 runs (cell with vacuum): from 63 s (54 atoms, 4 k-points, 7 steps) to 8.3 min (108 atoms, 12 k-points, 5 steps) on 16 vCPUs (Intel Xeon), summing to 27 min.", "r²SCAN single point with band energies, 4 runs (cell with vacuum): from 2.4 min (90 atoms, 4 k-points, bands at 14 k-points) to 11 min (108 atoms, 20 k-points, bands at 14 k-points) on 16 vCPUs (Intel Xeon), summing to 19 min.", "r²SCAN single point with band energies, 2 runs (18 atoms, bands at 1 k-point): 15 s (24 k-points) and 15 s (3×3×3 k-mesh) on 4 vCPUs (Intel Xeon).", "HSE06 single point with band energies (18 atoms, 24 k-points, bands at 3 k-points): 56 s on 16 vCPUs (Intel Xeon).", "HSE06 single point, 4 runs (cell with vacuum): from 2.4 min (72 atoms, 2 k-points) to 6.0 min (72 atoms, 4 k-points) on 16 vCPUs (Intel Xeon), summing to 17 min.", "Together these used 28 vCPU-hours.", "These runs were for 5 cuts of its faces together."]}}